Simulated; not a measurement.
{"formula": "BaAg6In12", "space_group": "R-3m", "property": "orbital make-up of the electronic states", "method": {"name": "r²SCAN, with Löwdin's projections of the states", "program": "our DFT code", "known_error": "In our tests on 61 crystals, our DFT code and VASP agreed within 0.05 eV on a centre and 1 point on a share nine times in ten, but another choice of orbitals often changes a share by 10 to 60% of itself, and typically moves a centre by 0.1 eV, or by 0.3 for an early metal's d and 0.7 for a metal's p."}, "notes": ["Our DFT code projects the states on free atoms' orbitals, made orthogonal by Löwdin's method, and our own script averages over energy, so counts and shares are approximate.", "A shell's centre is the mean energy of the middle 80% of its filled states, over all its element's atoms, and its marks are the means around their 10% and 90% points. Its count includes its share of the bonds, so a formally empty shell has one too.", "Energies are from the Fermi level, and states are counted down to −12 eV, or −17 for Ba 5p, In 5s and In 5p. A shell may have gaps between its marks, so its centre is a mean and needn't be a level. Weight in a distant band can pull a mark far out, and the centre too.", "Densities of states are of both spins, and are converged to about 5%, except beside narrow peaks and in dips. Those at the Fermi level are averaged over about 0.1 eV, so beside a steep edge they take in its tail.", "The rest of the states lies in shells that aren't named, such as most elements' outer s, or in no orbital, as between the atoms. Most metals' empty p shells aren't projected on, so their neighbours' counts and shares take in part of that weight.", "The empty d shell of Ba is projected on for the shares, and not for the counts.", "The d shell of Ba is wide enough to take in part of the neighbours' states, so its weight at the Fermi level can be too high.", "These states are calculated without spin–orbit coupling, which would split Ba 5p and In 5p."], "structure": {"cell": {"a": 12.868, "c": 9.789}, "sites": [["Ba", "3a", 0, 0, 0], ["Ag", "18h", 0.1448, 0.8552, 0.575], ["In", "18g", 0.3857, 0, 0.5], ["In", "18h", 0.0839, 0.9161, 0.3201]], "relaxed_in": "r²SCAN", "starting_structure": "a calculated one from the Alexandria database"}, "values": {"filled_shells": {"Ba 5p": {"electrons_per_atom": 6.0, "centre_eV": -14.69, "lower_mark_eV": -14.9, "upper_mark_eV": -14.6}, "Ag 4d": {"electrons_per_atom": 9.7, "centre_eV": -5.49, "lower_mark_eV": -6.2, "upper_mark_eV": -4.6}, "In 5s": {"electrons_per_atom": 1.3, "centre_eV": -5.36, "lower_mark_eV": -8.4, "upper_mark_eV": -1.2}, "In 5p": {"electrons_per_atom": 2.1, "centre_eV": -3.28, "lower_mark_eV": -7.3, "upper_mark_eV": -0.6}}, "states_at_the_fermi_level_per_eV_per_atom": 0.37, "mean_states_per_eV_per_atom_in_ranges_from_the_fermi_level": {"−1.5 to 0 eV": 0.36, "−0.3 to 0 eV": 0.34, "0 to 0.3 eV": 0.39, "0 to 1.5 eV": 0.43}, "shares_at_the_fermi_level_percent": {"In 5p": 60, "In 5s": 21, "Ag 4d": 5, "Ba 5d": 5, "the rest": 9}, "states_at_the_fermi_level_per_eV_per_atom_of_its_element": {"Ba 5d": 0.35, "Ag 4d": 0.059, "In 5s": 0.13, "In 5p": 0.35}}, "ground_state": {"method": "r²SCAN", "program": "our DFT code", "energy_above_hull_meV_per_atom": 90, "magnetic_order": "none"}, "notes_on_the_results": {"notes": ["Within 1.5 eV of the Fermi level the density of states, per eV and atom and averaged over about 0.1 eV, is highest (0.46) at +1.25 eV. Within 1.5 eV of the Fermi level it is lowest (0.31) at −1.35 eV."]}, "run_times": {"this_property": ["Our DFT code, r²SCAN single point with density of states, 2 runs (19 atoms, 5×5×5 k-mesh, 9×9×9 k-mesh for the density of states): 80 to 97 s each on 16 vCPUs (Intel Xeon).", "Of these, the runs added for the analysis of the shells (methods run: r²SCAN) used 26 vCPU-minutes.", "Of these, the runs added for the analysis of the Fermi level (methods run: r²SCAN) used 21 vCPU-minutes.", "A calculation may also rest on runs that weren't added for it."]}}